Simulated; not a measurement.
{"formula": "MoS2", "space_group": "R3m", "property": "point defect", "of": {"defect": "Ta on Mo's site"}, "method": {"name": "DD-RSH-CAM supercell at one k-point, with the atoms relaxed from where r²SCAN+rVV10 left them after a search in PBEsol, and corrected for its size, with r²SCAN+rVV10's changes of energy in a larger supercell of 96 atoms", "program": "VASP 6.6.1, with our DFT code for the band gap and the permittivities, and pydefect 0.10.1 for the correction", "known_error": "Four deep acceptors' levels were 0.4 to 1.2 eV deeper than measured; those tests had no larger supercell and no relaxation in the hybrid."}, "notes": ["Charges from +1 to −1 were calculated, in a supercell of 48 atoms whose images lie 9.6 Å apart. There, at one mean-value k-point, away from Γ, VASP relaxed ten defect structures with PBEsol, and then, with r²SCAN+rVV10, the best at each charge that the defect held. A relaxation stops, often at its first step in the second functional, once it is predicted to gain under 4 meV more in the first or 8 meV in the second, and that gain is counted. One that runs out of steps may have up to 50 meV left. The size correction (after Kumagai and Oba) uses a static permittivity of 5.9 to 15.0 by axis.", "Where Ta has a partly filled d or f shell, its levels are less sure, since its starting structures and spins are r²SCAN's, and a hybrid too can misplace such a shell.", "Only the nearest neighbours are listed, so longer bonds may be left out."], "caution": "Some of these results are doubtful; see the notes after them.", "values": {"host_band_gap_eV": 1.34, "stable_charges": [0, -1], "transition_levels": [{"charges": "0/-1", "above_valence_band_eV": null, "below_conduction_band_eV": null}]}, "structure": {"cell": {"a": 3.175, "c": 18.582}, "sites": [["Mo", "3a", 0, 0, 0], ["S", "3a", 0, 0, 0.2497], ["S", "3a", 0, 0, 0.417]], "relaxed_in": "r²SCAN+rVV10", "starting_structure": "a measured one from the Crystallography Open Database"}, "ground_state": {"method": "r²SCAN+rVV10", "program": "our DFT code", "energy_above_hull_meV_per_atom": 0, "magnetic_order": "none"}, "notes_on_the_results": {"notes": ["VASP then relaxed the perfect cell and three of the defect's structures in DD-RSH-CAM, on the same lattice but without dispersion forces. The perfect cell's atoms moved by up to 0.02 Å, which gained 0.19 eV, and the defect's structures were given the same moves beforehand. The valence-band top is the perfect cell's highest level, moved by r²SCAN's step from its k-point to the true top. The gap of 1.34 eV is DD-RSH-CAM's by our DFT code on r²SCAN's structure, less the 0.11 eV by which relaxing narrowed it at the cell's k-point. DD-RSH-CAM's share of exact exchange falls from 100% at short range to 8% at long range, which is the inverse of the crystal's electronic permittivity, and is half way between at 0.3 Å. Where a band edge is made of d levels whose shell isn't full, DD-RSH-CAM's gap can be far too wide: by 1 to 3 eV in the monoxides from MnO to NiO (Liu et al., 2020, J. Phys.: Condens. Matter 32, 015502). In our tests it is 0.7 eV too wide in TiO₂, whose shell is empty, and in LiCoO₂, whose cobalt has no moment, it is 6.5 eV where HSE06 gives 4.2.", "A carrier is widely spread in the hybrid. In so small a cell its exchange with itself and the size correction then make its level too deep, so that isn't settled. In our tests such acceptors came out 0.15 to 0.35 eV deeper than measured.", "With r²SCAN+rVV10, VASP also relaxed the states that are stable or nearly so in a larger supercell, of 96 atoms whose images lie 12.7 Å apart, and corrected them likewise. That changed their energies by −0.16 eV at 0 and +0.09 eV at −1. DD-RSH-CAM wasn't run in that cell, and its energies at those charges are given the same changes.", "As the Fermi level rises through the gap, the defect's charge goes from 0 to −1. (0/−1) isn't settled, and came out 0.16 eV above the valence-band top and 1.18 eV below the conduction-band bottom. No positive state was found to be stable in the gap.", "Counting from the valence-band top, the study from r²SCAN+rVV10's energies, in HSE06's gap of 1.4 eV, has (0/−1) shallow, about 0.083 eV from the valence-band top by a hydrogen-like model.", "At a charge of 0, with one unpaired electron and 64% of the atoms' spin on six Mo and one Ta, it has 6 S at 2.43 Å, where Mo had 6 S at 2.39 Å. At a charge of −1, it has 6 S at 2.43 Å, where Mo had 6 S at 2.39 Å.", "The defect's own relaxation in DD-RSH-CAM gained 0.00 eV at +1, 0.00 eV at 0 and 0.00 eV at −1. At a charge of 0 a carrier has a wide orbital, which in so small a cell gains up to 0.17 eV too much by exchange with itself, so it may be bound that much less.", "The following capture's numbers are only for information, and aren't settled, since its level isn't. At a charge of 0 the defect can capture an electron from the conduction-band bottom, which frees 1.18 eV. The atoms then move, by 0.3 amu^½ Å in mass-weighted distance, and give 0.01 eV to phonons, so the emission peaks at 1.17 eV. They relax too little within the cell for the phonons' energy to be told from noise, but by a classical estimate the band is 0.06 eV wide at half its height at 300 K. As it came, that energy is 45 meV, for a Huang–Rhys factor of 0.3, which is only for information. The two states' parabolas cross 29.5 eV up, which is the classical barrier to capture without light. Any error in DD-RSH-CAM's gap passes into these energies.", "The remaining notes are on the crystal's structure and ground state.", "At its size, the gap in r²SCAN+rVV10 is typically 20 to 40% too narrow, by our tests, and can be under half the real one."]}, "run_times": {"this_property": ["Our DFT code, r²SCAN DFPT permittivity and Born charges with their ground state (3 atoms, 338 k-points, further k-points of its own for the field's response): 11 s on 4 vCPUs (AMD EPYC).", "Our DFT code, RPA@r²SCAN dielectric matrix at one q-point with its ground state (3 atoms, 16 k-points, 485 empty bands, 150 eV screening cutoff): 4 s on 4 vCPUs (AMD EPYC).", "Our DFT code, DD-RSH-CAM single point (3 atoms, 432 k-points): 14 s on 16 vCPUs (AMD EPYC).", "Our DFT code, DD-RSH-CAM's screened stand-in single point with band energies (3 atoms, 432 k-points, bands at 3 k-points): 30 s on 16 vCPUs (AMD EPYC).", "Our DFT code, r²SCAN single point, 2 runs (3 atoms): 2 s (196 k-points) and 3 s (722 k-points) on 4 vCPUs (AMD EPYC).", "Our DFT code, r²SCAN single point with band energies, 3 runs (3 atoms): from 6 s (196 k-points, bands at 38 k-points) to 9 s (196 k-points, bands at 151 k-points) on 4 vCPUs (AMD EPYC), summing to 23 s.", "Our DFT code, HSE06 single point with band energies (3 atoms, 432 k-points, bands at 2 k-points): 18 s on 16 vCPUs (AMD EPYC).", "Our DFT code, r²SCAN DFPT Γ-point phonons, permittivity and Born charges with their ground state (3 atoms, 338 k-points, further k-points of its own for the field's response): 28 s on 4 vCPUs (AMD EPYC).", "pydefect, finite-size charge corrections, 15 runs: 2 to 4 s each on 4 vCPUs, summing to 34 s.", "Its runs, timed or not, include those on the perfect crystal, and the semilocal search for the defect's structures."]}}